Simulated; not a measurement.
{"formula": "Ba3Al2ZrO8", "space_group": "P-3m1", "property": "band gap", "method": {"name": "HSE06, without phonons or spin–orbit coupling, but for the values that name the coupling", "program": "dft"}, "structure": {"cell": {"a": 5.765, "c": 7.414}, "sites": [["Ba", "1a", 0, 0, 0], ["Ba", "2d", "1/3", "2/3", 0.3208], ["Al", "2d", "1/3", "2/3", 0.7669], ["Zr", "1b", 0, 0, 0.5], ["O", "2d", "1/3", "2/3", 0.9965], ["O", "6i", 0.1694, 0.8306, 0.6688]], "relaxed_in": "r²SCAN", "starting_structure": "a calculated one from the Alexandria database"}, "values": {"band_gap_eV": 5.2, "gap_type": "indirect", "valence_top_at": "K", "conduction_bottom_at": "Γ", "least_direct_gap_eV": 5.27, "least_direct_gap_at": "Γ", "band_gap_with_spin_orbit_eV": 5.18}, "ground_state": {"method": "r²SCAN", "program": "dft", "energy_above_hull_meV_per_atom": 48, "band_gap_eV": 4.24, "magnetic_order": "none"}, "notes_on_the_results": {"notes": ["The gap with spin–orbit coupling is HSE06's, less the 0.02 eV that the coupling takes from the gap in r²SCAN on this structure."], "on_the_method": {"known_error": "In our tests on crystals other than halides to which it gave 4 to 6 eV, HSE06 missed 14 measured band gaps by 0.4 eV on average, nearly always too narrow, and 28 edges of absorption by as much, either way."}}, "run_times": {"this_property": ["HSE06 single point with band energies (14 atoms, 36 k-points, bands at 3 k-points): 18 s on 16 vCPUs (AMD EPYC).", "r²SCAN+SOC single point with band energies (14 atoms, 48 k-points, with a search for the band edges over many further k-points): 11 s on 16 vCPUs (AMD EPYC).", "Together these used 7.7 vCPU-minutes.", "Of these, the runs added for a study of the band edges with spin–orbit coupling (methods run: r²SCAN+SOC) used 2.9 vCPU-minutes.", "A calculation may also rest on runs that weren't added for it."]}}